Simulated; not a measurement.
{"formula": "Ta6Cr5Mn", "space_group": "Immm", "property": "plasma frequency and Fermi velocity", "method": {"name": "r²SCAN", "program": "The DFT code and BoltzTraP2 26.3.1", "known_error": "In our tests on 28 metals, its plasma frequencies missed the measured ones by 13% in the median and were mostly too high, most of all in the magnets Fe and FeSn, at 1.7 and 2.6 times the measured."}, "notes": ["BoltzTraP2 interpolated the bands from 4063 irreducible k-points. The sums over the Fermi surface are at 300 K, without spin–orbit coupling. The plasma frequency is Drude's, unscreened. All electrons are taken to have one mean free path λ, which isn't calculated. Correlations that make electrons heavier are left out.", "These are the figures of the magnetic order that is given, and can change much with that order.", "The remaining notes are on the crystal's structure and ground state.", "r²SCAN puts the magnetic metals Cr, Fe and Co too low in energy beside many of their compounds, so one that has been made can seem unstable, most of all where that element is among its competing phases.", "r²SCAN can give a metal moments that are too large, or that the real one lacks, and can choose the wrong order."], "values": {"plasma_frequency_eV": 5.62, "rms_fermi_velocity_1e5_m_per_s": 5.04, "resistivity_times_mean_free_path_1e-16_ohm_m2": 8.52, "lowest_plasma_frequency_eV": 5.3, "highest_plasma_frequency_eV": 6.07, "resistivity_times_mean_free_path_along_best_axis_1e-16_ohm_m2": 7.13, "resistivity_times_mean_free_path_along_worst_axis_1e-16_ohm_m2": 9.77, "spin_polarisation_of_current_percent": -24}, "structure": {"cell": {"a": 4.37, "b": 6.176, "c": 13.101}, "sites": [["Ta", "4g", 0, 0.2524, 0], ["Ta", "8l", 0, 0.2489, 0.3342], ["Cr", "2b", 0, 0.5, 0.5], ["Cr", "4i", 0, 0, 0.1659], ["Cr", "4j", 0.5, 0, 0.3323], ["Mn", "2c", 0.5, 0.5, 0]], "relaxed_in": "r²SCAN", "starting_structure": "a calculated one from the Alexandria database"}, "ground_state": {"method": "r²SCAN", "program": "dft", "energy_above_hull_meV_per_atom": 74, "magnetic_order": "ferromagnetic"}, "notes_on_the_results": {"notes": ["The plasma frequency is 6.07 eV along b, 5.47 along c and 5.30 along a, with a root mean square of 5.62.", "The resistivity times λ is 7.13 × 10⁻¹⁶ Ω m² along b, 9.12 along c and 9.77 along a, with a harmonic mean of 8.52.", "The mean plasma frequency is 3.46 eV for the majority spin and 4.44 eV for the minority spin, which add in squares. In these sums the two spins have 0.12 and 0.59 states per eV and atom, with root-mean-square velocities of 7.56 and 4.35 × 10⁵ m/s. With one relaxation time, the current's spin polarisation is 24%, in favour of the minority spin."]}, "run_times": {"this_property": ["r²SCAN single point with band energies, 18 runs (12 atoms, 480 k-points, spin-polarised): from 32 s (bands at 192 k-points) to 99 s (bands at 508 k-points) on 16 vCPUs, summing to 14 min.", "BoltzTraP2, band interpolation and Boltzmann transport, 4 runs (12 atoms): from 10 s (23 bands, 77 irreducible k-points) to 26 s (24 bands, 1,331 irreducible k-points) on 4 vCPUs (AMD EPYC), summing to 60 s.", "BoltzTraP2, band interpolation and Boltzmann transport (12 atoms, 24 bands, 4,063 irreducible k-points): 56 s on 32 vCPUs (AMD EPYC).", "Together these used 4.4 vCPU-hours."]}}